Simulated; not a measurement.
{"formula": "TbTaO4", "space_group": "C2/c", "property": "point defect", "of": {"defect": "N on O's site", "site": ["O", "8f", 0.2421, 0.4686, 0.21]}, "method": {"name": "HSE06 supercell at one k-point, with the atoms held where r²SCAN left them after a search in PBEsol, and corrected for its size", "program": "VASP 6.6.1, with our DFT code for the band gap and the permittivities, and pydefect 0.10.1 for the correction"}, "notes": ["A real Tb ion may take a hole itself, and turn tetravalent, so a state or level that has holes on other atoms may not be real.", "In such a compound of Ta, HSE06's gap may be too wide as well as too narrow, and the levels' depths err with it.", "The remaining notes are on the crystal's structure and ground state.", "Tb is calculated as trivalent, with its 4f electrons held in the core, so their moment and levels are left out. Its PAW file is pslibrary's, regenerated with an added f projector that was set by agreement with VASP.", "Tb's filled 4f level can really lie above the anions' bands, and narrow the gap greatly.", "The gap in r²SCAN is usually too narrow, unless a real 4f level lies inside it.", "The ground state's values with spin–orbit coupling are our DFT code's without it, plus the changes that VASP finds in r²SCAN, since our DFT code can't add it with our PAW files that hold 4f electrons in the core."], "caution": "Some of these results are doubtful; see the notes after them.", "values": {"host_band_gap_eV": 5.71, "stable_charges": null, "transition_levels": [{"charges": "+3/+2", "above_valence_band_eV": 1.17, "below_conduction_band_eV": 4.54}, {"charges": "+2/-1", "above_valence_band_eV": null, "below_conduction_band_eV": null}]}, "structure": {"cell": {"a": 7.01, "b": 10.995, "c": 5.07, "beta": 130.61}, "sites": [["Tb", "4e", 0, 0.1313, 0.25], ["Ta", "4e", 0, 0.6017, 0.25], ["O", "8f", 0.1564, 0.2905, 0.6602], ["O", "8f", 0.2421, 0.4686, 0.21]], "relaxed_in": "r²SCAN", "starting_structure": "a calculated one from the Materials Project"}, "ground_state": {"method": "r²SCAN", "program": "our DFT code", "energy_above_hull_meV_per_atom": 0, "magnetic_order_without_4f_moments": "none"}, "notes_on_the_results": {"notes": ["Charges from +3 to −1 were calculated, in a supercell of 60 atoms whose images lie 9.9 Å apart. There, at one mean-value k-point, away from Γ, VASP relaxed 17 defect structures with PBEsol, and then, with r²SCAN, the best at each charge that the defect held. A relaxation stops, often at its first step in the second functional, once it is predicted to gain under 4 meV more in the first or 8 meV in the second, and that gain is counted. One that runs out of steps may have up to 50 meV left. The size correction (after Kumagai and Oba) uses a static permittivity of 13 to 30 by axis. Of two sites it is on the one that is lowest at a charge of −1, by 0.38 eV in PBEsol. Its other charges were started only there, and on another site its levels may differ.", "VASP then ran HSE06 on five of the defect's structures and on the perfect cell, with the atoms held. Those are the states that were stable in r²SCAN or might become so, and the hybrid hasn't tested any other charge. The valence-band top is the perfect cell's highest level, moved by r²SCAN's step from its k-point to the true top, and the gap of 5.7 eV is HSE06's by our DFT code. These values leave out spin–orbit coupling, which narrows the ground state's gap by 0.04 eV. The 4f electrons of Tb are held in the core, so any band edge, level or trapping that they would bring is left out.", "The study in r²SCAN has these doubts. The closed shell at a charge of +1 came out unstable beside a stable open one, from whose structure it wasn't started. So a lower form or spin of it may have been missed, and its energy and levels aren't settled. The hybrid ran only on its structures, so a level beside a charge of +1 isn't settled here either.", "As the Fermi level rises through the gap, the defect's charge seems to go from +3 to +2, then −1. (+3/+2) lies 1.17 eV above the valence-band top and 4.54 eV below the conduction-band bottom. (+2/−1) isn't settled, and came out 1.87 eV above the valence-band top and 3.84 eV below the conduction-band bottom. It takes more than one electron at once (negative U), and there the charge +1 lies 0.18 eV higher and 0 lies 0.02 eV higher.", "Counting from the valence-band top, the study from r²SCAN's energies, in the same gap, has (+3/+2) at 0.93 eV; (+2/0) at 1.73 eV; (0/−1) at 1.90 eV. Not all of that study's levels are settled.", "At a charge of −1, it has 2 Ta at 1.93 to 2.16 Å and 2 Tb at 2.34 to 2.41 Å, where O had 2 Ta at 1.94 to 2.35 Å and 2 Tb at 2.35 to 2.46 Å. At a charge of +2, with one unpaired electron and 66% of the atoms' spin on one N, it has 1 O at 1.40 Å, 1 Ta at 2.11 Å and 1 Tb at 2.42 Å, where O had 2 Ta at 1.94 to 2.35 Å and 2 Tb at 2.35 to 2.46 Å (of which 1 Tb is now 3.37 Å away and 1 Ta is now 3.10 Å away), and lies 1.2 Å off the site. At a charge of +3, it has 2 O at 1.47 Å and 1 Tb at 2.38 Å, where O had 2 Ta at 1.94 to 2.35 Å and 2 Tb at 2.35 to 2.46 Å (of which 1 Tb is now 3.45 Å away and 2 Ta are now 2.19 to 2.91 Å away), and lies 1.1 Å off the site, and one O atom has moved 1.1 Å towards the defect's site.", "No charge more positive than +3 was calculated, though it may reach one, so a level may be missing. Only the nearest neighbours are listed, so longer bonds may be left out.", "Another form of this crystal is 4 meV per atom lower, so this one may be unstable to a distortion that this supercell can't hold."], "on_the_method": {"known_error": "Only two deep acceptors' levels were checked, which were 0.06 and 0.13 eV deeper than measured."}}, "run_times": {"this_property": ["Our DFT code, r²SCAN single point (12 atoms, 75 k-points): 6 s on 4 vCPUs (AMD EPYC).", "Our DFT code, HSE06 single point with band energies (12 atoms, 45 k-points, bands at 5 k-points): 50 s on 16 vCPUs (AMD EPYC).", "Our DFT code, r²SCAN single point with band energies (12 atoms, 128 k-points, bands at 4 k-points): 6 s on 4 vCPUs (AMD EPYC).", "Our DFT code, r²SCAN DFPT Γ-point phonons, permittivity and Born charges with their ground state (12 atoms, 75 k-points, 144-point k-mesh for the field's response in a reduced basis, 672-point k-mesh for the sum of the electric susceptibility): 3.7 min on 16 vCPUs (AMD EPYC).", "pydefect, finite-size charge corrections, 22 runs: 1 to 2 s each on 4 vCPUs, summing to 43 s.", "Its runs, timed or not, include those on the perfect crystal, and the semilocal search for the defect's structures."]}}